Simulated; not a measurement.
{"fragment": "CH2CHCC", "formula": "C4H3", "face": "Ni₂Al₃(10-11)", "about": "Part of a network of reactions for the thermal atomic layer deposition of Ni2Al3 on itself. The slab was cut from the crystal at rev-vdW-DF2's lattice (a = 4.023, c = 4.895 Å), and is 8.5 Å thick, with its lowest 56% of atoms held and Al outermost. In rev-vdW-DF2 it had the lowest surface energy of 27 endings of 9 low-index faces that aren't polar, each in its smallest cell, at chemical potentials midway between those of the film's equilibria with its two neighbouring solids. In rev-vdW-DF2's tests of this slab with Cl, CO and an adatom, a finer k-mesh than the energies' moved an energy of adsorption by up to 0.01 eV (0.9%), a wider cell (where the site was the same) by 0.01 eV (0.9%), and more held layers by 0.04 eV (2.9%), where the percentages are of those energies' mean size.", "method": "Plane-wave PAW DFT. rev-vdW-DF2 made the structures and vibrations, from starts that learned potentials proposed, and r²SCAN+rVV10, optB88-vdW and RPBE are single points on those structures. optB88-vdW is close kin to rev-vdW-DF2, so their agreement shows little, and RPBE has no dispersion, so it binds large fragments too weakly. A star marks what is adsorbed. Each fragment is alone in its cell on a clean face, where a film that grows is crowded and rough. Energies are electronic, with no zero-point energy unless they say so. The slab is Al60Ni30, with its lowest 50 atoms held, in a cell of 1.21 nm² by 25 Å, with a dipole correction. Its k-mesh is 2×2 shifted for structures and 3×3 for energies, which are extrapolated from a Gaussian smearing of 0.2 eV. Each energy had a search for lower electronic states. rev-vdW-DF2's also tested for a magnet, and the other methods have spin only where it found one. Free molecules and solids were relaxed in rev-vdW-DF2 too, in cells and meshes of their own, and each method has one cutoff for them and the slab. Atoms count as bonded within 1.22 times the sum of their covalent radii plus 0.1 Å, and hollows of different stacking aren't told apart. Wavenumbers are with the slab held still, so by the reduced mass the stretch of a bond to one of its atoms is too low, by up to about half where that atom is much the lighter.", "search": "The learned potential PET-MAD relaxed 112 starts, which were made by docking it at random sites. It then tried 64 changes to the lowest. Another learned potential relaxed 144 more starts. DFT relaxed 3 of the proposed structures.", "known_errors": ["Against 9 binding energies of H, O and small molecules on Ru, Rh and Ir, derived from measurements, the mean absolute error was 0.33 eV (29% of the mean size) in rev-vdW-DF2, 0.49 (43%) in r²SCAN+rVV10, 0.33 (29%) in optB88-vdW and 0.29 (25%) in RPBE. In rev-vdW-DF2, all of them were too strong. RPBE's error is mostly that of NH₃ and two alkanes, which it binds too weakly or not at all. In rev-vdW-DF2, 7 differences between them of over 0.2 eV (0.61 on average) were 25% off, and 100% had the right sign. So rev-vdW-DF2 missed our pass mark (0.2 eV and 25%, with differences under 50% off and 85% right in sign). Trends between faces are barely tested. No measured case had a halogen, a precursor or a large ligand, or was on Mo or a compound.", "A random 75 early fragments were searched again, about three times as hard and from another seed. In rev-vdW-DF2 that found a state over 0.1 eV lower (3% of a mean formation energy) in 6 of them, by at most 0.8 eV. The larger ones among them had had about 50 to 65 starts on PET-MAD, where later ones have 112."], "formation_energy_eV": {"reaction": "4 CH4(g) → CH2CHCC* + 6.5 H2(g)", "rev-vdW-DF2": 4.1, "r²SCAN+rVV10": 4.56, "optB88-vdW": 3.97, "RPBE": 5.24, "range": "1.27 eV, 28% of their mean size (0.59 eV without RPBE)", "signs": "agree"}, "in_rev-vdW-DF2": {"bonded": "C to 4 Al; C to 2 Al; C to 1 Al (×2)", "bonds_to_the_slab_Å": {"C1–Al(s)": [1.98, 2.0, 2.2, 2.47], "C2–Al(s)": [2.01, 2.11], "C3–Al(s)": [2.25], "C5–Al(s)": [2.08]}, "own_bonds_Å": {"C1–C2": 1.44, "C2–C3": 1.41, "C3–H4": 1.1, "C3–C5": 1.5, "C5–H6": 1.1, "C5–H7": 1.1}, "bader_charge_e": -3.42, "bader_charges_e": {"C1": -1.77, "C2": -0.79, "C3": -0.28, "H4": 0.01, "C5": -0.58, "H6": 0.0, "H7": -0.01}, "work_function_eV": {"clean": 3.87, "with_it": 4.07}, "largest_move_of_a_slab_atom_Å": 0.57, "poses_and_their_eV_above_it_on_the_structures_mesh": [["C to 4 Al; C to 2 Al; C to 1 Al (×2)", 0.0], ["C to 4 Al; C to 2 Al; C to 1 Al (×2)", 0.12], ["C to 4 Al; C to 2 Al; C to 1 Al", 0.53]], "structure_Å": "C1 0.00 0.00 0.96; C2 -1.31 -0.18 1.52; C3 -1.84 -1.36 2.07; H4 -1.13 -2.06 2.53; C5 -3.30 -1.68 2.21; H6 -3.47 -2.46 2.96; H7 -3.89 -0.79 2.49; Al(s) -2.06 1.05 0.11; Al(s) 1.48 -1.04 0.10; Al(s) 0.70 1.58 0.00; Al(s) -1.15 -1.57 -0.06; Al(s) -3.97 -2.28 0.34"}, "run_times": ["a search for a fragment's poses with the learned potential PET-MAD (97 atoms): 778 s on 16 vCPUs (Intel Xeon).", "relaxations with a learned potential, and not DFT (97 atoms): 19 s on one shared H100.", "rev-vdW-DF2 relaxation of a slab, 4 runs (90 to 97 atoms): 31 to 101 s each on 16 vCPUs (AMD EPYC, Intel Xeon).", "rev-vdW-DF2 single point on a slab, with a search for lower electronic states, 3 runs (90 to 97 atoms): 43 to 650 s each on 16 vCPUs (Intel Xeon).", "r²SCAN+rVV10 single point on a slab, with a search for lower electronic states, 2 runs (90 to 97 atoms): 135 to 196 s each on 16 vCPUs (AMD EPYC, Intel Xeon).", "optB88-vdW single point on a slab, with a search for lower electronic states, 2 runs (90 to 97 atoms): 32 to 50 s each on 16 vCPUs (AMD EPYC).", "RPBE single point on a slab, with a search for lower electronic states, 2 runs (90 to 97 atoms): 42 to 54 s each on 16 vCPUs (AMD EPYC).", "rev-vdW-DF2 force constants of an adsorbate by finite differences in the DFT code, 2 runs (97 atoms): 417 to 881 s each on 16 vCPUs (AMD EPYC, Intel Xeon)."]}